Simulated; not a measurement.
{"formula": "Cd2TeS", "space_group": "R3m", "property": "Seebeck coefficient against doping and temperature", "of": {"carriers": "electrons"}, "method": {"name": "Boltzmann equation at a constant relaxation time, on r²SCAN's bands with spin–orbit coupling and without rVV10", "program": "The DFT code and BoltzTraP2 26.3.1", "known_error": "In our tests on 18 doped crystals with gaps under 1 eV in r²SCAN, it missed 76 measured coefficients by 24 μV/K in the median, and nine in ten by under 100."}, "notes": ["BoltzTraP2 interpolated the bands from 135 k-points that symmetry leaves distinct, and misses further points near the edges by about 1 meV.", "The undoped values hang on the gap, and the coefficient above all on the assumption that electrons and holes have the same relaxation time. At 300 K they hold only for a perfect crystal, since a real one's defects can outnumber so few carriers.", "Each mass is that of one parabolic band with as many electrons and the same conductivity or Seebeck coefficient. Those are of the electrons alone, and count the undoped crystal's own among them.", "The values without an axis are for grains of all orientations side by side.", "While one sign of carrier conducts, the coefficient depends on how the relaxation time changes with energy, and not on its length. The second set of values has scattering in proportion to the density of states, which in doped crystals missed measurements by more, nearly always falling short, and sometimes had the wrong sign.", "The highest power factor is sought among the dopings of 10¹⁷ to 10²¹ per cm³ that give the coefficient the carriers' own sign, and leave the Fermi level within 0.5 eV of the gap.", "Doping only moves the Fermi level in the static crystal's bands, which is crude at 10²¹ per cm³. Phonon drag and polarons are left out, and whether the crystal can be so doped or so heated isn't calculated.", "The remaining notes are on the crystal's structure and ground state.", "The ground state's two gaps alone don't show whether spin–orbit coupling has inverted the bands.", "With spin–orbit coupling a gap in r²SCAN+rVV10 is usually too narrow, unless the bands are inverted, so it needn't be nearer the real one than the gap without."], "caution": "Some of these results are doubtful; see the notes after them.", "structure": {"cell": {"a": 4.365, "c": 21.5}, "sites": [["Cd", "3a", 0, 0, 0], ["Cd", "3a", 0, 0, 0.4827], ["Te", "3a", 0, 0, 0.6138], ["S", "3a", 0, 0, 0.1175]], "relaxed_in": "r²SCAN+rVV10", "starting_structure": "a calculated one from the Alexandria database"}, "values": {"net_doping_per_cm3": [1e+18, 1e+19, 1e+20, 1e+21], "seebeck_coefficient_microvolt_per_K": {"300 K": [-214, -79, -26, null], "600 K": [-164, -144, -53, null], "900 K": [-97, -156, -78, null]}, "seebeck_coefficient_with_scattering_by_density_of_states_microvolt_per_K": {"300 K": [-154, -35, -6, null], "600 K": [-189, -81, -13, null], "900 K": [-152, -111, -23, null]}, "seebeck_coefficient_by_axis_microvolt_per_K": {"a": {"300 K": [-212, -77, -27, null], "600 K": [-123, -140, -53, null], "900 K": [-46, -140, -79, null]}, "c": {"300 K": [-221, -83, -26, null], "600 K": [-270, -150, -52, null], "900 K": [-242, -191, -76, null]}}, "conductivity_over_relaxation_time_1e18_per_ohm_m_s": {"300 K": [0.22, 1.8, 11, null], "600 K": [0.37, 1.7, 11, null], "900 K": [1.0, 1.8, 11, null]}, "conductivity_over_relaxation_time_by_axis_1e18_per_ohm_m_s": {"a": {"300 K": [0.23, 1.8, 11, null], "600 K": [0.4, 1.7, 11, null], "900 K": [1.2, 1.8, 11, null]}, "c": {"300 K": [0.2, 1.7, 11, null], "600 K": [0.31, 1.6, 11, null], "900 K": [0.82, 1.7, 11, null]}}, "undoped_seebeck_coefficient_microvolt_per_K": {"300 K": -142, "600 K": -93, "900 K": -79}, "undoped_seebeck_coefficient_with_scattering_by_density_of_states_microvolt_per_K": {"300 K": -368, "600 K": -208, "900 K": -156}, "undoped_seebeck_coefficient_by_axis_microvolt_per_K": {"a": {"300 K": -56, "600 K": -30, "900 K": -23}, "c": {"300 K": -449, "600 K": -294, "900 K": -247}}, "undoped_conductivity_over_relaxation_time_1e18_per_ohm_m_s": {"300 K": 0.013, "600 K": 0.29, "900 K": 1.0}, "undoped_conductivity_over_relaxation_time_by_axis_1e18_per_ohm_m_s": {"a": {"300 K": 0.016, "600 K": 0.33, "900 K": 1.1}, "c": {"300 K": 0.0088, "600 K": 0.21, "900 K": 0.74}}, "undoped_carriers_of_each_sign_per_cm3": {"300 K": 4.1e+16, "600 K": 1.1e+18, "900 K": 4.7e+18}, "fermi_level_above_the_conduction_band_bottom_eV": {"300 K": [0.01, 0.13, 0.44, null], "600 K": [-0.02, 0.1, 0.43, null], "900 K": [0.0, 0.08, 0.41, null]}, "conductivity_mass_in_electron_masses": {"300 K": [0.13, 0.16, 0.25, null], "600 K": [0.15, 0.17, 0.26, null], "900 K": [0.18, 0.19, 0.26, null]}, "seebeck_mass_in_electron_masses": {"300 K": [0.11, 0.13, 0.19, null], "600 K": [0.12, 0.14, 0.19, null], "900 K": [0.14, 0.15, 0.19, null]}, "highest_power_factor_over_relaxation_time_1e10_W_per_m_K2_s": {"300 K": 1.2, "600 K": 3.5, "900 K": 6.7}, "doping_at_that_power_factor_per_cm3": {"300 K": 4e+18, "600 K": 2e+19, "900 K": 5e+19}, "seebeck_coefficient_at_that_power_factor_microvolt_per_K": {"300 K": -125, "600 K": -114, "900 K": -103}, "gap_of_these_bands_eV": 0.22}, "ground_state": {"method": "r²SCAN+rVV10", "program": "dft", "energy_above_hull_meV_per_atom": 52, "magnetic_order": "none"}, "notes_on_the_results": {"notes": ["The undoped crystal's own electrons and holes change the coefficient by 10 μV/K or more up to 10¹⁸ per cm³ at 600 K and up to 10¹⁹ at 900 K, and the second set's often at heavier doping and lower temperature too. Those values hang on the gap, and on giving electrons and holes the same relaxation time. r²SCAN usually makes a gap too narrow. HSE06 gives these bands a gap of 0.59 eV.", "The bands have a gap of 0.22 eV, against a gap of 0.47 eV without spin–orbit coupling.", "Within 0.3 eV of their bottom, the conduction bands have minima at Γ (one valley).", "A null Seebeck coefficient at one doping is where the Fermi level would lie over 0.5 eV beyond the gap, which wasn't calculated.", "The remaining notes are on the crystal's structure and ground state.", "Another structure of this formula, one from Alexandria in space group I-42d, lies 33 meV per atom below the crystal.", "In r²SCAN+rVV10, a gap as narrow as this crystal's is often half the real one, or less."]}, "run_times": {"this_property": ["r²SCAN single point, 2 runs (4 atoms): 6 s (108 k-points) and 10 s (392 k-points) on 4 vCPUs (AMD EPYC).", "r²SCAN single point with band energies, 2 runs (4 atoms, 196 k-points): 8 s (bands at 3 k-points) and 15 s (bands at 98 k-points) on 4 vCPUs (AMD EPYC).", "r²SCAN+SOC single point with band energies, 3 runs (4 atoms, 196 k-points): from 22 s (bands at 12 k-points) to 35 s (bands at 48 k-points) on 4 vCPUs (Intel Xeon), summing to 91 s.", "r²SCAN+SOC single point with band energies (4 atoms, 196 k-points, bands at 52 k-points): 14 s on 16 vCPUs (Intel Xeon).", "BoltzTraP2, band interpolation and Boltzmann transport (4 atoms, 8 bands, 135 irreducible k-points): 11 s on 4 vCPUs (Intel Xeon).", "BoltzTraP2, band interpolation and search for valleys (4 atoms, 8 bands, 135 irreducible k-points): 10 s on 4 vCPUs (Intel Xeon).", "Together these used 14 vCPU-minutes."]}}